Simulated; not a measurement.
{"formula": "SrAg2Te2", "space_group": "P-3m1", "property": "surface energy and band edges", "of": {"face": "(1 0 -1 1)", "termination": "Ag, with Te at 0.72 Å beneath it as cut"}, "method": {"name": "r²SCAN+rVV10 on a slab, with HSE06 for the band edges that are marked so", "program": "dft", "known_error": "In our tests on ten faces, ionisation energies were on average 0.4 eV off in HSE06 and 0.8 in r²SCAN, and up to 1.1 and 1.7 too low (MgO), and seven faces' affinities 0.3 and 0.4 eV off on average, and up to 0.9 and 1.2; the surface energy is untested."}, "notes": ["The slab is bare and stoichiometric. A learned potential (PET-OMat) chose its cut and starting positions, from which r²SCAN+rVV10 relaxed it, with its middle held. A reconstruction may have been missed.", "The remaining notes are on the crystal's structure and ground state.", "r²SCAN+rVV10 puts Cu's and Ag's filled d levels too high, so such a compound's gap is typically 0.6 to 1.1 eV too narrow, and can close.", "With spin–orbit coupling a gap in r²SCAN+rVV10 is usually too narrow, so it needn't be nearer the real one than the gap without."], "caution": "Some of these results are doubtful; see the notes after them.", "values": {"surface_energy_J_per_m2": 0.34, "ionisation_energy_eV": 4.51, "electron_affinity_eV": 3.12, "ionisation_energy_hse06_eV": 4.73, "electron_affinity_hse06_eV": 2.96, "gap_at_face_eV": 1.38, "tensile_surface_stress_averaged_over_directions_N_per_m": 0.4, "outer_atoms_move_out_from_slab_middle_A": {"Ag": -1.13}}, "structure": {"cell": {"a": 4.661, "c": 7.665}, "sites": [["Ag", "2d", "1/3", "2/3", 0.3789], ["Sr", "1a", 0, 0, 0], ["Te", "2d", "1/3", "2/3", 0.7525]], "relaxed_in": "r²SCAN+rVV10", "starting_structure": "a calculated one from the Open Quantum Materials Database", "slab": {"atoms": 30, "thickness_A": 21.4, "surface_cell": {"a": 4.66, "b": 8.97, "gamma": 74.9}}}, "ground_state": {"method": "r²SCAN+rVV10", "program": "dft", "energy_above_hull_meV_per_atom": 21, "magnetic_order": "none"}, "notes_on_the_results": {"notes": ["Relaxing moves Ag atoms by up to 1.2 Å, so the values are of a face that has rearranged, and may no longer end as it was cut.", "The surface stress isn't converged with thickness: a thinner slab gives 0.6 N/m.", "The cut breaks 5.0 Ag–Te (2.87 Å) and 5.0 Sr–Te (3.29 Å) bonds per nm², besides 2.5 Ag–Ag (3.27 Å) contacts, for the two new faces together.", "The values leave out spin–orbit coupling, which takes the crystal's gap from 1.38 to 1.17 eV, and can move both band edges.", "The remaining notes are on the crystal's structure and ground state.", "Learned potentials relaxed some other structures of this formula and put them higher, and DFT didn't calculate them, so one may still be lower."]}, "run_times": {"this_property": ["The learned potential PET-OMat, first guess at the structure, which DFT may not use (5 atoms): 6 s on 4 vCPUs (AMD EPYC).", "The learned potential PET-OMat, screening and relaxations of candidate slabs, 3 runs (at most 128 atoms): from 34 s (1 face) to 4.1 min (12 faces) on 16 vCPUs, summing to 5.4 min.", "r²SCAN+rVV10 relaxation in a fixed cell (10 atoms, 16 k-points, cell with vacuum, 6 steps): 19 s on 4 vCPUs (Intel Xeon).", "r²SCAN+rVV10 relaxation in a fixed cell, 5 runs (cell with vacuum): from 6 s (15 atoms, 16 k-points, 2 steps) to 69 s (40 atoms, 8 k-points, 4 steps) on 16 vCPUs, summing to 2.6 min.", "r²SCAN+rVV10 single point, 8 runs: from 7 s (5 atoms, 100 k-points) to 44 s (30 atoms, 6 k-points, cell with vacuum) on 4 vCPUs (Intel Xeon), summing to 2.3 min.", "r²SCAN+rVV10 single point, 4 runs (cell with vacuum): from 17 s (20 atoms, 15 k-points) to 31 s (30 atoms, 10 k-points) on 16 vCPUs (Intel Xeon), summing to 1.7 min.", "r²SCAN+rVV10 single point with band energies, 3 runs (cell with vacuum): from 16 s (15 atoms, 25 k-points, bands at 12 k-points) to 1.8 min (30 atoms, 15 k-points, bands at 29 k-points) on 16 vCPUs (Intel Xeon), summing to 3.3 min.", "r²SCAN+rVV10 single point with band energies, 2 runs (5 atoms, bands at 1 k-point): 6 s (75 k-points) and 8 s (144 k-points) on 4 vCPUs (Intel Xeon).", "HSE06 single point (5 atoms, 144 k-points): 10 s on 16 vCPUs (AMD EPYC).", "HSE06 single point, 3 runs (cell with vacuum): from 13 s (10 atoms, 9 k-points) to 2.1 min (30 atoms, 6 k-points) on 16 vCPUs (Intel Xeon), summing to 3.4 min.", "Together these used 4.7 vCPU-hours.", "These runs were for 3 cuts of its faces together."]}}